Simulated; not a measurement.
{"formula": "Mg4IrPdIn2", "space_group": "P-6m2", "property": "orbital make-up of the electronic states", "method": {"name": "r²SCAN, with Löwdin's projections of the states", "program": "our DFT code", "known_error": "In our tests on 61 crystals, our DFT code and VASP agreed within 0.05 eV on a centre and 1 point on a share nine times in ten, but another choice of orbitals often changes a share by 10 to 60% of itself, and typically moves a centre by 0.1 eV, or by 0.3 for an early metal's d and 0.7 for a metal's p."}, "notes": ["Our DFT code projects the states on free atoms' orbitals, made orthogonal by Löwdin's method, and our own script averages over energy, so counts and shares are approximate.", "A shell's centre is the mean energy of the middle 80% of its filled states, over all its element's atoms, and its marks are the means around their 10% and 90% points. Its count includes its share of the bonds, so a formally empty shell has one too.", "Energies are from the Fermi level, and states are counted down to −12 eV, or −17 for In 5s and In 5p. A shell may have gaps between its marks, so its centre is a mean and needn't be a level. Weight in a distant band can pull a mark far out, and the centre too.", "Densities of states are of both spins, and are converged to about 5%, except beside narrow peaks and in dips. Those at the Fermi level are averaged over about 0.1 eV, so beside a steep edge they take in its tail.", "The rest of the states lies in shells that aren't named, such as most elements' outer s, or in no orbital, as between the atoms. Most metals' empty p shells aren't projected on, so their neighbours' counts and shares take in part of that weight.", "These states are calculated without spin–orbit coupling, which would split In 5p and Ir 5d."], "structure": {"cell": {"a": 4.628, "c": 8.423}, "sites": [["Mg", "2g", 0, 0, 0.3227], ["Mg", "2h", "1/3", "2/3", 0.1678], ["Ir", "1a", 0, 0, 0], ["Pd", "1d", "1/3", "2/3", 0.5], ["In", "1e", "2/3", "1/3", 0], ["In", "1f", "2/3", "1/3", 0.5]], "relaxed_in": "r²SCAN", "starting_structure": "a calculated one from the Open Quantum Materials Database"}, "values": {"filled_shells": {"Ir 5d": {"electrons_per_atom": 8.5, "centre_eV": -2.28, "lower_mark_eV": -3.6, "upper_mark_eV": -1.1}, "Pd 4d": {"electrons_per_atom": 9.5, "centre_eV": -3.34, "lower_mark_eV": -4.2, "upper_mark_eV": -2.3}, "In 5s": {"electrons_per_atom": 1.4, "centre_eV": -5.85, "lower_mark_eV": -7.8, "upper_mark_eV": -1.8}, "In 5p": {"electrons_per_atom": 2.8, "centre_eV": -2.79, "lower_mark_eV": -5.4, "upper_mark_eV": -0.3}}, "states_at_the_fermi_level_per_eV_per_atom": 0.48, "mean_states_per_eV_per_atom_in_ranges_from_the_fermi_level": {"−1.5 to 0 eV": 0.43, "−0.3 to 0 eV": 0.53, "0 to 0.3 eV": 0.41, "0 to 1.5 eV": 0.25}, "shares_at_the_fermi_level_percent": {"In 5p": 42, "Ir 5d": 15, "Pd 4d": 5, "In 5s": 3, "the rest": 36}, "states_at_the_fermi_level_per_eV_per_atom_of_its_element": {"Ir 5d": 0.57, "Pd 4d": 0.18, "In 5s": 0.067, "In 5p": 0.8}}, "ground_state": {"method": "r²SCAN", "program": "our DFT code", "energy_above_hull_meV_per_atom": 3, "magnetic_order": "none"}, "notes_on_the_results": {"notes": ["Within 1.5 eV of the Fermi level the density of states, per eV and atom and averaged over about 0.1 eV, is highest (0.54) at −0.10 eV. Within 1.5 eV of the Fermi level it is lowest (0.17) at +1.00 eV."]}, "run_times": {"this_property": ["Our DFT code, r²SCAN single point with density of states (8 atoms, 405 k-points, 2,048-point k-mesh for the density of states): 60 s on 4 vCPUs (AMD EPYC)."]}}